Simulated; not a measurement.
{"formula": "HoYCBr2", "space_group": "P3m1", "property": "band gap", "method": {"name": "HSE06, without phonons or spin–orbit coupling", "program": "our DFT code", "known_error": "In our tests on six semiconductors with 4f electrons in the core, HSE06's gap was narrower than the measured one, mostly an edge of absorption, by 0.35 eV on average and by up to 0.6."}, "notes": ["Real 4f levels can lie within the gap, and absorb light below it.", "The remaining notes are on the crystal's structure and ground state.", "Ho is calculated as trivalent, with its 4f electrons held in the core, so their moment and levels are left out. Its PAW file is pslibrary's, regenerated with an added f projector that was set by agreement with VASP."], "structure": {"cell": {"a": 3.732, "c": 9.705}, "sites": [["Ho", "1a", 0, 0, 0], ["Y", "1b", "1/3", "2/3", 0.273], ["C", "1c", "2/3", "1/3", 0.1351], ["Br", "1a", 0, 0, 0.4714], ["Br", "1b", "1/3", "2/3", 0.8038]], "relaxed_in": "r²SCAN+rVV10", "starting_structure": "a calculated one from the Open Quantum Materials Database"}, "values": {"band_gap_eV": 1.52, "gap_type": "indirect", "valence_top_at": "Γ", "conduction_bottom_at": "M", "least_direct_gap_eV": 1.62, "least_direct_gap_at": "M"}, "ground_state": {"method": "r²SCAN+rVV10", "program": "our DFT code", "energy_above_hull_meV_per_atom": 1, "band_gap_eV": 1.09, "magnetic_order_without_4f_moments": "none"}, "run_times": {"this_property": ["Our DFT code, HSE06 single point with band energies (5 atoms, 144 k-points, bands at 4 k-points): 82 s on 16 vCPUs (Intel Xeon)."]}}